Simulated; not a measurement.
{"material": "Mo₀.₂₅W₀.₇₅S₂ on ZrS₂", "family": "stacked monolayers of transition-metal dichalcogenides", "design": {"first": "ZrS2", "second": "Mo0.25W0.75S2"}, "what": "The band offsets of one monolayer on another. The barrier for an electron is the second sheet's conduction edge less the first's, and for a hole the first's valence edge less the second's. Where a sheet's two faces are of different elements, the one named last faces the other sheet. A polar sheet's free structure may be given either way up. No sheet's stability was tested. Structures are Cartesian, in Å.", "method": "Each free sheet is relaxed in r²SCAN+rVV10 within its structure type, after a rough relaxation in PBEsol. Its band edges against the vacuum are HSE06's, with r²SCAN's shift by spin–orbit coupling. A slightly strained common cell, relaxed in r²SCAN+rVV10, adds the dipole that joining makes. It stands for a twisted or incommensurate stack, on which the spacing and binding depend. The sheets' mixing of states and screening of each other are left out, as are excitons, and an alloy is one ordered cell. All is in VASP, without spin polarisation.", "check_against_measurements": {"summary": "Five measured barriers for electrons, all between dichalcogenides of Mo, W or Pt, were missed by 0.07 eV on average, and the difference between two that share a sheet by 0.13 eV, against 0.29 for predicting no change. Three are differences of excitons' energies that neglect their binding, so are probably too small (Baranowski 2017, Catanzaro 2023, Zhao 2024), one is converted from a valence offset (Li 2021, with Goryca 2019's gaps), and the only one from tunnelling spectra was missed by 0.26 eV (Zhang 2025). No polar sheet, no sheet of Zr, Hf or Pd, and no gap or binding energy was checked.", "properties": {"barrier for electrons": {"bar": "missed, with only five measured junctions and four independent changes, where it asks for six of each (their error in a change was 0.13 eV, against 0.29 for predicting none)", "least_change_taken_as_resolved": "0.3 eV"}}, "failed": {"barrier for holes": "an error in a change of 1.12 eV, against a bar of 0.35 and 1.07 for predicting no change, mostly through three doubtful measurements among nine"}}, "first": {"name": "ZrS2", "formula": "ZrS2", "structure_type": "octahedra, like CdI₂", "edges_against_the_facing_vacuum_eV": {"r2SCAN": {"valence": -6.782, "conduction": -5.244}, "HSE06": {"valence": -7.099, "conduction": -5.074}, "HSE06_with_spin_orbit_shift": {"valence": -7.056, "conduction": -5.076}}, "edges_in_this_cell's_zone": ["Γ", "M"], "gap_eV": 1.981, "least_direct_gap_eV": 2.562, "vacuum_rise_from_far_to_facing_side_eV": -0.0, "before_relaxing": {"symbols": ["S", "Zr", "S"], "cell": [[3.6751, 0.0, 0.0], [-1.83755, 3.18273, 0.0], [0.0, 0.0, 16.900193]], "positions": [[-0.0, 2.12182, 7.0], [0.0, 0.0, 8.450097], [1.83755, 1.06091, 9.900193]]}, "relaxed": {"symbols": ["S", "Zr", "S"], "cell": [[3.678316, 0.0, 0.0], [-1.839158, 3.185515, 0.0], [0.0, 0.0, 16.88292]], "positions": [[-0.0, 2.123677, 7.0], [-0.0, 0.0, 8.44146], [1.839158, 1.061838, 9.88292]]}}, "second": {"name": "Mo0.25W0.75S2", "formula": "MoW3S8", "structure_type": "trigonal prisms, with the metals ordered in a 2×2 cell", "edges_against_the_facing_vacuum_eV": {"r2SCAN": {"valence": -5.96, "conduction": -4.065}, "HSE06": {"valence": -6.17, "conduction": -3.912}, "HSE06_with_spin_orbit_shift": {"valence": -5.996, "conduction": -3.948}}, "edges_in_this_cell's_zone": ["K", "K"], "gap_eV": 2.048, "least_direct_gap_eV": 2.048, "vacuum_rise_from_far_to_facing_side_eV": -0.0, "before_relaxing": {"symbols": ["S", "Mo", "S", "S", "W", "S", "S", "W", "S", "S", "W", "S"], "cell": [[6.3142, 0.0, 0.0], [-3.1571, 5.468258, 0.0], [0.0, 0.0, 17.153204]], "positions": [[-0.0, 1.822753, 7.0], [0.0, 0.0, 8.576602], [-0.0, 1.822753, 10.153204], [-1.57855, 4.556881, 7.0], [-1.57855, 2.734129, 8.576602], [-1.57855, 4.556881, 10.153204], [3.1571, 1.822753, 7.0], [3.1571, 0.0, 8.576602], [3.1571, 1.822753, 10.153204], [1.57855, 4.556881, 7.0], [1.57855, 2.734129, 8.576602], [1.57855, 4.556881, 10.153204]]}, "relaxed": {"symbols": ["S", "Mo", "S", "S", "W", "S", "S", "W", "S", "S", "W", "S"], "cell": [[6.348721, 0.0, 0.0], [-3.17436, 5.498154, 0.0], [0.0, 0.0, 17.122658]], "positions": [[-0.0, 1.835131, 7.0], [-0.0, 0.0, 8.561329], [-0.0, 1.835131, 10.122658], [-1.58509, 4.580588, 7.0], [-1.58176, 2.752206, 8.561329], [-1.58509, 4.580588, 10.122658], [3.17436, 1.832718, 7.002283], [-0.0, 5.491895, 8.561329], [3.17436, 1.832718, 10.120376], [1.58509, 4.580588, 7.0], [1.58176, 2.752206, 8.561329], [1.58509, 4.580588, 10.122658]]}}, "alignment": "type II, with electrons in ZrS₂ and holes in Mo₀.₂₅W₀.₇₅S₂, 0.99 eV apart", "barriers_from_first_into_second_eV": {"electron": 1.056, "hole": -0.989}, "stack": {"principal_strains": [[-0.0211, -0.0211], [0.0225, 0.0225]], "spacing_A": 3.299, "rigid_binding_meV_per_A2": 15.84, "rise_of_second_sheet_by_the_dipole_eV": -0.072, "before_relaxing": {"symbols": ["S", "Zr", "S", "S", "Zr", "S", "S", "Zr", "S", "S", "Zr", "S", "S", "Zr", "S", "S", "Zr", "S", "S", "Zr", "S", "S", "Zr", "S", "S", "Zr", "S", "S", "Zr", "S", "S", "Zr", "S", "S", "Zr", "S", "S", "Zr", "S", "S", "Mo", "S", "S", "W", "S", "S", "W", "S", "S", "W", "S", "S", "Mo", "S", "S", "W", "S", "S", "W", "S", "S", "W", "S", "S", "Mo", "S", "S", "W", "S", "S", "W", "S", "S", "W", "S", "S", "Mo", "S", "S", "W", "S", "S", "W", "S", "S", "W", "S"], "cell": [[12.982972, 0.0, 0.0], [-6.491487, 11.243584, 0.0], [0.0, 0.0, 23.407578]], "positions": [[-1.498035, 8.937208, 7.0], [-2.996071, 10.378693, 8.44146], [-3.495416, 8.360614, 9.88292], [1.99738, 8.072317, 7.0], [0.499345, 9.513802, 8.44146], [-0.0, 7.495723, 9.88292], [5.492796, 7.207425, 7.0], [3.99476, 8.648911, 8.44146], [3.495415, 6.630832, 9.88292], [8.988212, 6.342534, 7.0], [7.490176, 7.78402, 8.44146], [6.990831, 5.765941, 9.88292], [-0.499345, 5.477643, 7.0], [-1.997381, 6.919129, 8.44146], [-2.496726, 4.90105, 9.88292], [2.996071, 4.612752, 7.0], [1.498035, 6.054238, 8.44146], [0.99869, 4.036159, 9.88292], [6.491486, 3.747861, 7.0], [4.993451, 5.189347, 8.44146], [4.494105, 3.171268, 9.88292], [9.986902, 2.88297, 7.0], [8.488866, 4.324455, 8.44146], [7.989521, 2.306376, 9.88292], [0.499345, 2.018079, 7.0], [-0.99869, 3.459564, 8.44146], [11.484937, 1.441485, 9.88292], [3.994761, 1.153188, 7.0], [2.496725, 2.594673, 8.44146], [1.99738, 0.576594, 9.88292], [7.490177, 0.288297, 7.0], [5.992141, 1.729782, 8.44146], [-0.998691, 10.955287, 9.88292], [4.494106, 10.66699, 7.0], [9.487557, 0.864891, 8.44146], [2.496725, 10.090396, 9.88292], [-4.993451, 9.802099, 7.0], [0.0, 0.0, 8.44146], [5.992141, 9.225505, 9.88292], [-1.310735, 4.853593, 16.407578], [-2.935743, 5.791792, 14.846249], [-1.310735, 4.853593, 13.28492], [1.930734, 4.853593, 16.407578], [0.31, 5.785393, 14.846249], [1.930734, 4.853593, 13.28492], [10.04723, 2.043931, 16.405295], [1.927329, 2.984096, 14.846249], [10.04723, 2.043931, 13.287202], [0.31, 2.046399, 16.407578], [-1.30733, 2.984096, 14.846249], [0.31, 2.046399, 13.28492], [5.180751, 4.853593, 16.407578], [3.555743, 5.791792, 14.846249], [5.180751, 4.853593, 13.28492], [8.42222, 4.853593, 16.407578], [6.801486, 5.785393, 14.846249], [8.42222, 4.853593, 13.28492], [3.555743, 2.043931, 16.405295], [8.418816, 2.984096, 14.846249], [3.555743, 2.043931, 13.287202], [6.801486, 2.046399, 16.407578], [5.184156, 2.984096, 14.846249], [6.801486, 2.046399, 13.28492], [-4.556478, 10.475385, 16.407578], [0.31, 0.17, 14.846249], [-4.556478, 10.475385, 13.28492], [-1.315009, 10.475385, 16.407578], [-2.935744, 11.407185, 14.846249], [-1.315009, 10.475385, 13.28492], [6.801486, 7.665723, 16.405295], [-1.318414, 8.605888, 14.846249], [6.801486, 7.665723, 13.287202], [-2.935743, 7.668191, 16.407578], [-4.553073, 8.605888, 14.846249], [-2.935743, 7.668191, 13.28492], [1.935008, 10.475385, 16.407578], [6.801486, 0.17, 14.846249], [1.935008, 10.475385, 13.28492], [5.176477, 10.475385, 16.407578], [3.555743, 11.407185, 14.846249], [5.176477, 10.475385, 13.28492], [0.31, 7.665723, 16.405295], [5.173072, 8.605888, 14.846249], [0.31, 7.665723, 13.287202], [3.555743, 7.668191, 16.407578], [1.938413, 8.605888, 14.846249], [3.555743, 7.668191, 13.28492]]}, "relaxed": {"symbols": ["S", "Zr", "S", "S", "Zr", "S", "S", "Zr", "S", "S", "Zr", "S", "S", "Zr", "S", "S", "Zr", "S", "S", "Zr", "S", "S", "Zr", "S", "S", "Zr", "S", "S", "Zr", "S", "S", "Zr", "S", "S", "Zr", "S", "S", "Zr", "S", "S", "Mo", "S", "S", "W", "S", "S", "W", "S", "S", "W", "S", "S", "Mo", "S", "S", "W", "S", "S", "W", "S", "S", "W", "S", "S", "Mo", "S", "S", "W", "S", "S", "W", "S", "S", "W", "S", "S", "Mo", "S", "S", "W", "S", "S", "W", "S", "S", "W", "S"], "cell": [[12.982972, 0.0, 0.0], [-6.491487, 11.243584, 0.0], [0.0, 0.0, 23.329958]], "positions": [[-1.498732, 8.936542, 7.001912], [-2.99777, 10.377654, 8.477337], [-3.498183, 8.364768, 9.950429], [1.996954, 8.072471, 7.001889], [0.499455, 9.51533, 8.476146], [-0.003175, 7.494365, 9.943973], [5.49367, 7.207549, 7.001931], [3.995483, 8.650837, 8.477402], [3.496344, 6.626625, 9.951645], [8.987319, 6.344048, 7.00145], [7.489396, 7.783404, 8.478691], [6.98831, 5.765834, 9.956862], [-0.498878, 5.47697, 7.001821], [-1.998699, 6.917451, 8.476973], [-2.500466, 4.899783, 9.953242], [2.994601, 4.611149, 7.001513], [1.499667, 6.053324, 8.477437], [0.995908, 4.034242, 9.954993], [6.491684, 3.74809, 7.0], [4.993276, 5.189803, 8.478248], [4.497282, 3.170909, 9.955685], [9.987506, 2.881961, 7.002], [8.488776, 4.324421, 8.478099], [7.99429, 2.308869, 9.953976], [0.499355, 2.0167, 7.001727], [-0.997134, 3.458763, 8.478913], [11.488132, 1.440515, 9.957431], [3.993966, 1.154678, 7.001988], [2.49701, 2.594294, 8.479176], [1.99662, 0.578452, 9.955949], [7.492665, 0.288347, 7.001581], [5.991659, 1.730395, 8.477282], [-0.997486, 10.960003, 9.945908], [4.496399, 10.667912, 7.001645], [9.488263, 0.866473, 8.478268], [2.500045, 10.087362, 9.947661], [-4.994951, 9.803538, 7.001608], [0.000314, 0.000202, 8.479723], [5.991382, 9.226197, 9.955965], [-1.308178, 4.850331, 16.326179], [-2.934854, 5.789776, 14.788995], [-1.304362, 4.853023, 13.250643], [1.929709, 4.851774, 16.327415], [0.312013, 5.783406, 14.78985], [1.934023, 4.856844, 13.250563], [10.047068, 2.044474, 16.322669], [1.926185, 2.985338, 14.786422], [10.043082, 2.04509, 13.250802], [0.309257, 2.049455, 16.324364], [-1.306062, 2.983946, 14.785228], [0.31202, 2.048854, 13.244721], [5.18345, 4.851551, 16.325159], [3.557105, 5.793095, 14.788406], [5.182384, 4.853578, 13.24642], [8.420188, 4.851954, 16.326617], [6.802081, 5.783638, 14.786309], [8.422268, 4.852146, 13.24708], [3.554899, 2.044188, 16.323049], [8.416527, 2.985278, 14.787322], [3.553209, 2.040761, 13.251759], [6.800002, 2.050347, 16.326425], [5.183008, 2.984937, 14.786747], [6.797204, 2.04795, 13.250677], [-4.555007, 10.472892, 16.325643], [0.309845, 0.170012, 14.785909], [-4.555261, 10.469314, 13.248583], [-1.31759, 10.474325, 16.329958], [3.554378, 0.161346, 14.788622], [-1.317765, 10.471187, 13.258875], [6.801194, 7.665493, 16.322823], [-1.319398, 8.605582, 14.793307], [6.801078, 7.664185, 13.250563], [-2.937493, 7.670303, 16.327689], [-4.552549, 8.604564, 14.787593], [-2.931445, 7.665659, 13.254737], [1.937532, 10.474069, 16.328321], [6.799623, 0.170725, 14.791888], [1.932234, 10.477044, 13.257405], [5.175012, 10.474608, 16.326583], [10.047141, 0.163451, 14.787785], [5.173361, 10.477054, 13.247418], [0.3103, 7.664874, 16.327261], [5.172961, 8.608495, 14.787711], [0.311715, 7.666395, 13.264323], [3.556093, 7.67157, 16.327], [1.939983, 8.607694, 14.791828], [3.556551, 7.6756, 13.252588]]}}, "run_times": ["r²SCAN+rVV10 relaxation of a free sheet in VASP, on 9×9 k-points (3 atoms): 298 s on 16 vCPUs (Intel Xeon).", "r²SCAN and HSE06 bands of a free sheet in VASP, on 12×12 k-points (3 atoms): 104 s on 16 vCPUs (Intel Xeon).", "r²SCAN bands of a free sheet with spin–orbit coupling in VASP, on 24×24 k-points (3 atoms): 201 s on 16 vCPUs (AMD EPYC).", "r²SCAN+rVV10 relaxation of a free sheet in VASP, on 5×5 k-points (12 atoms): 1,694 s on 16 vCPUs (AMD EPYC).", "r²SCAN and HSE06 bands of a free sheet in VASP, on 6×6 k-points (12 atoms): 238 s on 60 vCPUs (Intel Xeon).", "r²SCAN bands of a free sheet with spin–orbit coupling in VASP, on 6×6 k-points (12 atoms): 165 s on 60 vCPUs (Intel Xeon).", "r²SCAN+rVV10 search for the stack's spacing in VASP, on 2×2 k-points (87 atoms): 1,997 s on 60 vCPUs (Intel Xeon).", "r²SCAN+rVV10 relaxation of the stack in VASP, on 2×2 k-points (87 atoms): 1,315 s on 60 vCPUs (Intel Xeon).", "r²SCAN+rVV10 energy and dipole of the stack in VASP, on 2×2 k-points (87 atoms): 717 s on 60 vCPUs (Intel Xeon).", "r²SCAN+rVV10 energy and dipole of the stack's lower sheet in VASP, on 2×2 k-points (39 atoms): 258 s on 60 vCPUs (Intel Xeon).", "r²SCAN+rVV10 energy and dipole of the stack's upper sheet in VASP, on 2×2 k-points (48 atoms): 521 s on 60 vCPUs (Intel Xeon)."]}